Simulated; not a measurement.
{"formula": "Ni2PdAl2", "space_group": "P4/mbm", "property": "Bader charges", "method": {"name": "r²SCAN, with Bader's analysis of the density", "program": "our DFT code", "known_error": "In our tests on over 100 crystals, our DFT code's and VASP's mean charges of an element differed by 0.01 e in the median, and by about 0.3 e at most, in perchlorates, where our DFT code's match a calculation with all the electrons."}, "notes": ["A Bader charge is not an oxidation state: in a salt it's usually smaller, and in an alloy it also counts how the atoms share the space.", "Our own script averages the atoms' charges, and gives any maximum of the density on a bond between two like atoms of a non-metal or metalloid to those atoms.", "Electrons between the atoms, as in an electride, count as an atom's unless the density has a maximum there."], "structure": {"cell": {"a": 6.858, "c": 2.679}, "sites": [["Ni", "4g", 0.126, 0.626, 0], ["Pd", "2a", 0, 0, 0], ["Al", "4h", 0.329, 0.829, 0.5]], "relaxed_in": "r²SCAN", "starting_structure": "a calculated one from the Alexandria database"}, "values": {"mean_charges_e": {"Ni": -1.63, "Pd": -0.59, "Al": 1.92}, "mean_basin_volumes_Å3": {"Ni": 16.9, "Pd": 17.6, "Al": 5.8}}, "ground_state": {"method": "r²SCAN", "program": "our DFT code", "energy_above_hull_meV_per_atom": 102, "magnetic_order": "none"}, "run_times": {"this_property": ["Our DFT code, r²SCAN single point with Bader charges (10 atoms, 650 k-points): 52 s on 4 vCPUs (Intel Xeon)."]}}